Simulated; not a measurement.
{"material": "amorphous In₅₀Hf₃₀Ga₂₀ oxide", "nominal_atomic_percent": {"Ga": 7.55, "Hf": 11.32, "In": 18.87, "O": 62.26}, "how_its_cells_were_made": "The learned potential PET-MAD-S 1.6 cooled 6 melts of about 98 atoms (starting temperature 3800 to 4500 K) at 87 to 250 K/ps, with its pressure corrected to DFT's, to 45% of their starting temperature, and then to 300 K in a few ps. VASP, in r²SCAN+rVV10 without spin, then relaxed each glass's atoms and volume at 0 K. Springs kept the hot anions from pairing. So fast a quench leaves more disorder than a real glass has, and the composition may really crystallise or unmix.", "cell": "Number 3 of 6. One cell's values scatter about the glass's.", "atoms_in_the_cell": {"Ga": 7, "Hf": 12, "In": 19, "O": 63}, "structure": {"method": "A learned potential's quench, last relaxed in r²SCAN+rVV10 by our DFT code.", "cubic_cell_side_angstrom": 10.925, "positions_angstrom": {"Ga": [[3.59, 0.37, 6.44], [6.51, 9.98, 6.83], [6.05, 7.22, 9.12], [9.54, 4.04, 8.87], [4.85, 2.03, 1.15], [7.12, 3.23, 7.3], [6.85, 5.17, 3.73]], "Hf": [[3.64, 8.28, 7.64], [9.61, 3.92, 5.52], [9.62, 0.94, 7.05], [4.37, 8.77, 0.64], [1.64, 6.51, 1.63], [1.74, 3.55, 6.84], [8.97, 9.64, 4.16], [10.28, 9.13, 1.05], [9.96, 1.12, 10.24], [7.5, 7.57, 1.17], [4.33, 3.34, 5.05], [7.38, 0.11, 1.23]], "In": [[8.03, 6.77, 6.43], [7.18, 3.19, 10.67], [0.29, 6.69, 9.11], [4.65, 4.74, 8.15], [10.34, 1.33, 3.37], [5.83, 8.53, 4.27], [8.76, 8.96, 8.91], [2.01, 1.09, 0.72], [4.67, 1.37, 9.08], [1.43, 9.8, 9.37], [9.68, 5.12, 1.46], [6.95, 1.54, 4.3], [4.66, 5.38, 0.91], [4.05, 0.21, 3.46], [3.57, 6.3, 4.79], [0.48, 7.0, 5.88], [1.93, 3.57, 2.98], [1.47, 9.13, 3.76], [1.74, 4.01, 10.31]], "O": [[4.9, 9.1, 6.1], [7.72, 5.63, 2.16], [5.87, 0.89, 2.47], [6.18, 3.46, 3.97], [0.77, 2.09, 2.1], [3.29, 4.77, 6.21], [3.09, 10.25, 0.08], [7.64, 7.5, 10.11], [3.17, 2.04, 7.24], [2.47, 7.53, 6.15], [8.41, 4.61, 7.49], [8.55, 1.8, 0.62], [5.66, 3.95, 6.49], [10.57, 8.52, 9.9], [0.4, 4.97, 5.71], [9.94, 0.21, 5.24], [9.58, 7.23, 1.21], [8.1, 2.23, 6.09], [6.13, 3.0, 8.84], [1.16, 8.45, 1.58], [8.36, 9.2, 2.2], [8.82, 10.28, 10.73], [4.96, 6.71, 7.58], [0.6, 2.33, 10.32], [10.62, 8.44, 4.69], [4.78, 1.32, 5.07], [7.04, 10.4, 5.01], [5.32, 0.32, 7.49], [9.91, 7.28, 7.42], [2.85, 10.2, 7.83], [5.64, 6.45, 4.46], [9.53, 3.17, 3.78], [8.23, 5.31, 5.0], [0.45, 5.1, 2.62], [3.52, 2.21, 10.58], [10.8, 2.58, 6.63], [1.99, 7.82, 8.78], [8.85, 4.45, 10.54], [8.38, 0.59, 3.07], [9.02, 2.23, 8.75], [10.7, 0.07, 8.5], [10.71, 10.21, 2.83], [4.74, 8.5, 9.53], [2.57, 10.58, 4.83], [2.23, 2.82, 4.93], [3.77, 4.59, 3.52], [6.03, 1.14, 10.82], [5.58, 5.54, 9.9], [5.74, 3.63, 1.15], [4.36, 9.19, 2.84], [5.61, 7.09, 1.6], [3.29, 7.05, 0.62], [2.12, 7.11, 3.56], [7.87, 8.04, 4.74], [0.44, 10.74, 0.16], [6.31, 9.37, 0.76], [8.15, 10.54, 7.63], [0.27, 4.64, 8.47], [2.7, 4.56, 1.14], [2.73, 4.28, 8.59], [7.12, 8.18, 7.67], [3.37, 1.76, 2.27], [0.55, 5.73, 0.01]]}}, "density": {"method": "The volume that VASP's r²SCAN+rVV10 gave after the learned potential's quench.", "known_error": "It was 4% from the measured density (root mean square) in 45 oxide glasses and dense films.", "g_per_cm3": 7.41}, "thermal_conductivity": {"method": "Calculated by the harmonic theory of Allen and Feldman, in r²SCAN+rVV10 without spin, by our plane-wave PAW DFT code. That relaxed the cell's atoms again at its volume, to 0.003 eV/Å, and found its force constants by perturbation theory, at 500 eV and Γ. They were interpolated to 4×4×4 wavevectors, with the long-ranged forces of the Born charges. A mode's diffusivity sums its couplings to the others by the heat flux, and we gave that sum's delta function a Gaussian's standard deviation of 1 meV, which is four spacings of the lower half of the modes. The modes have Bose–Einstein statistics, and the structure is frozen at every temperature. Anharmonicity, the long free paths of sound waves, any electrons' heat and a film's interfaces are left out.", "known_error": "It usually reads low, and it failed its check on films. For about 55 bulk oxide glasses at room temperature, it gave a median 0.8 of the measured value, and 0.65 to 1.1 for eight in ten. About a quarter of those were measured as diffusivities, which we multiplied by our own heat capacities. For 19 oxide and nitride films the median was 0.8 too, but that range was 0.5 to 1.6, and it predicted the changes between one laboratory's films no better than assuming none. In–Zn and In–Ga–Zn oxides read 0.45 to 0.75, and no oxide of Hf or Zr could be checked. Other temperatures are nearly unchecked, and the cold values can be much lower still, as Si₃N₄'s was at 100 K.", "at_300_k_w_per_m_k": 0.789, "along_x_y_and_z_at_300_k_w_per_m_k": [0.829, 0.778, 0.76], "by_temperature_w_per_m_k": {"100 K": 0.412, "150 K": 0.556, "200 K": 0.661, "250 K": 0.736, "300 K": 0.789, "400 K": 0.853, "500 K": 0.889, "600 K": 0.91}}, "dielectric_response": {"method": "Perturbation theory in r²SCAN+rVV10 by our DFT code, on a shifted 2×2×2 mesh, with the ions' part from the harmonic modes at Γ. One soft mode can dominate that part in a cell.", "known_error": "These weren't themselves checked against measurements. In 356 oxide cells both constants were a median 2% above those of a method in VASP, whose static constant erred by about 25% against measured oxides. That one was 1.6 to 1.8 times too high for five of nine films with much La or Zr, and only 0.4 to 0.6 of the four highest measured constants, those of Nb₂O₅, SrTa₂O₆, LaLuO₃ and a bismuth borate.", "electronic_dielectric_constant": 4.24, "static_dielectric_constant": 16.3, "mean_born_charges_e": {"Ga": 3.04, "Hf": 4.88, "In": 3.3, "O": -2.26}}, "notes_on_the_results": {"remarks": ["1 of the 6 melts showed Bragg peaks at first, and ended amorphous only when cooled again, faster."]}, "run_times": ["r²SCAN+rVV10 relaxation, perturbation theory with a field and Allen–Feldman sums in our DFT code (101 atoms): 705 s on 16 vCPUs (AMD EPYC)."]}